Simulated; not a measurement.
{"formula": "Y3Al4Si2", "space_group": "P-62m", "property": "orbital make-up of the electronic states", "method": {"name": "r²SCAN, with Löwdin's projections of the states", "program": "our DFT code", "known_error": "In our tests on 61 crystals, our DFT code and VASP agreed within 0.05 eV on a centre and 1 point on a share nine times in ten, but another choice of orbitals often changes a share by 10 to 60% of itself, and typically moves a centre by 0.1 eV, or by 0.3 for an early metal's d and 0.7 for a metal's p."}, "notes": ["Our DFT code projects the states on free atoms' orbitals, made orthogonal by Löwdin's method, and our own script averages over energy, so counts and shares are approximate.", "A shell's centre is the mean energy of the middle 80% of its filled states, over all its element's atoms, and its marks are the means around their 10% and 90% points. Its count includes its share of the bonds, so a formally empty shell has one too.", "Energies are from the Fermi level, and states are counted down to −17 eV. A shell may have gaps between its marks, so its centre is a mean and needn't be a level. Weight in a distant band can pull a mark far out, and the centre too.", "Densities of states are of both spins, and are converged to about 5%, except beside narrow peaks and in dips. Those at the Fermi level are averaged over about 0.1 eV, so beside a steep edge they take in its tail.", "The rest of the states lies in shells that aren't named, such as most elements' outer s, or in no orbital, as between the atoms. Most metals' empty p shells aren't projected on, so their neighbours' counts and shares take in part of that weight.", "The d shell of Y is wide enough to take in part of the neighbours' states, so its weight in the filled states and at the Fermi level can be too high."], "structure": {"cell": {"a": 7.049, "c": 4.151}, "sites": [["Y", "3f", 0.4025, 0, 0], ["Al", "1a", 0, 0, 0], ["Al", "3g", 0.7485, 0, 0.5], ["Si", "2d", "1/3", "2/3", 0.5]], "relaxed_in": "r²SCAN", "starting_structure": "a calculated one from the Alexandria database"}, "values": {"filled_shells": {"Y 4d": {"electrons_per_atom": 2.3, "centre_eV": -2.56, "lower_mark_eV": -6.9, "upper_mark_eV": -0.4}, "Al 3p": {"electrons_per_atom": 2.1, "centre_eV": -3.73, "lower_mark_eV": -8.1, "upper_mark_eV": -1.0}, "Si 3p": {"electrons_per_atom": 3.0, "centre_eV": -3.01, "lower_mark_eV": -5.6, "upper_mark_eV": -1.2}}, "states_at_the_fermi_level_per_eV_per_atom": 0.39, "mean_states_per_eV_per_atom_in_ranges_from_the_fermi_level": {"−1.5 to 0 eV": 0.37, "−0.3 to 0 eV": 0.33, "0 to 0.3 eV": 0.39, "0 to 1.5 eV": 0.58}, "shares_at_the_fermi_level_percent": {"Y 4d": 59, "Al 3p": 18, "Si 3p": 6, "the rest": 17}, "states_at_the_fermi_level_per_eV_per_atom_of_its_element": {"Y 4d": 0.7, "Al 3p": 0.16, "Si 3p": 0.099}}, "ground_state": {"method": "r²SCAN", "program": "our DFT code", "energy_above_hull_meV_per_atom": 46, "magnetic_order": "none"}, "notes_on_the_results": {"notes": ["Within 1.5 eV of the Fermi level the density of states, per eV and atom and averaged over about 0.1 eV, is highest (1.02) at +1.25 eV. Within 1.5 eV of the Fermi level it is lowest (0.27) at −1.45 eV."]}, "run_times": {"this_property": ["Our DFT code, r²SCAN single point with density of states (9 atoms, 324 k-points, 1,936-point k-mesh for the density of states): 15 s on 16 vCPUs (AMD EPYC)."]}}